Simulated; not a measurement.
{"film": "amorphous InGaZnO₄ of low density (5.53 g/cm³)", "defect": "an oxygen vacancy", "method": "Plane-wave PAW DFT in VASP 6.6.1, with the potentials In_d, Ga_d_GW, Zn, O and H, at 450 eV, in a periodic amorphous cell of about 72 metal atoms, made self-consistent at the one k-point (¼, ¼, ¼). Each run begins with a rough one in PBEsol, which in a charged cell gives a BRMIX warning, as it starts from neutral atoms. Every run is a single point at a structure that r²SCAN relaxed in our DFT code, in a cell that a learned potential had quenched. A defect's structure is a minimum from a search about one site. It needn't be the lowest there, nor its charge the stable one. The cell has one defect for about 100 O, and a uniform background cancels any charge. Its O are matched to the perfect film's by the least movement, which also names any vacant site, and a distance from the defect is from the nearest of that site and its H. The O K edge is the absorption of X-rays by one O's 1s electron, in the dipole approximation, as the mean of three polarisations. The cell is made self-consistent, without spin, with a whole 1s electron or half of one taken from that O and from the cell, in the meta-GGA r²SCAN or LAK. With that density held, the empty levels are found at four special k-points. A line's energy is its level, plus the cost in total energy of the whole hole in the same functional, plus one constant for each method, which puts crystalline ZnO's highest peak at 537.6 eV, the median of seven published spectra, which span 1.1 eV. Lines are Gaussians, 1 eV wide at half height, and there are no vibrations or excitations of a second electron. Everything is for 528 to 548 eV. The edge is where the cross-section first reaches 0.25 Mb, the mean energy is weighted by it, and a peak is a maximum that stands out by 3% of the highest. An initial-state shift is the depth of r²SCAN's 1s level with no hole, less the mean in the perfect cell. For that, the levels of the half of the atoms that lie furthest from the defect are aligned with the perfect cell's. The O is the hydroxyl's, or at a vacancy the one within 4 Å whose level the vacancy changes most, up or down. It's compared with the O at the same site of the perfect film. A film's spectrum would be the mean over all its O. In, Ga and Zn count as bonded to O within 2.65, 2.35 and 2.5 Å, and to H within 2.45, 2.2 and 2.25, and H to O within 1.3.", "film's_making": "The film is modelled by 8 cubic, periodic and stoichiometric cells of 168 atoms, with no surface and no hydrogen of their own. A learned potential cooled each from a melt, at 10 K/ps from 1,900 to 700 K, in a swollen box that it then released, which left it less dense, with wider voids. r²SCAN relaxed the cells to zero pressure, though a cube keeps a shear stress of about 1 GPa, and aged them: it put a vacancy (neutral, and +2) or a proton at each O, or a hydride beside each metal atom, relaxed, undid that and relaxed again, and kept any form that was over 0.04 eV lower with no O–O or metal–metal bond. A wider search can still find lower ones. A sputtered or ALD film isn't made so, and its structure may differ.", "known_errors": "At three sites in r²SCAN with a whole hole, a 3×3×3 mesh in place of the four k-points changed the cross-section by 1% on average, and moved the edge and peaks by at most 0.1 eV, though a faint peak can come or go. No larger cell was tried, and no second code has repeated a spectrum.", "lab_check": "Six measured peaks of crystalline β-Ga₂O₃, In₂O₃ and Mg(OH)₂ were compared with our nearest ones. On the scale that we had fixed beforehand, from the highest peaks of ZnO and MgO, r²SCAN's with a whole hole were 1.0 eV off on average, or 30% of the peaks' spacing, which misses our bar of 15%. That matched different peaks of MgO, so after seeing the spectra we set the scale here on ZnO alone. On it the miss is 0.5 eV (15%) with a whole hole in either functional, which is no fresh test. Half a hole does as well on the oxides, but gives no separate first peak in the hydroxide. The heights weren't checked, and we found no measured spectrum of a film like these or of a defect.", "series": "O K edges: oxygen vacancies in amorphous InGaZnO₄ of low density (5.53 g/cm³)", "cell": {"name": "cell 7, site 136", "atoms_with_no_defect": "In24 Ga24 Zn24 O96", "side_Å": 13.14, "film's_density_g/cm³": 5.53}, "charge": "0", "metals_about_the_vacant_site_in_the_perfect_film": "InGaZn", "atoms_within_4_Å_of_the_defect_or_described_below,_by_their_numbers_in_this_cell,_xyz_in_Å": "the vacant site: 0.00 0.00 0.00; Zn 57: 0.31 1.15 1.80; In 4: -1.91 -0.74 -0.75; O 156: 0.21 2.26 -0.32; Ga 31: 1.34 1.49 -1.66; O 109: 0.66 0.16 -2.75; O 154: -1.07 0.17 2.63; O 130: -0.85 -2.78 0.24; O 162: 2.16 0.36 2.26; O 152: 2.90 1.02 -0.92; O 99: -2.95 1.28 -0.16; Zn 62: -1.27 -2.06 2.15; Zn 67: -1.75 2.73 -0.73; In 16: 0.95 -3.20 -0.63; O 83: -2.89 -1.40 1.17; Zn 54: 3.45 0.21 0.76; In 6: -3.18 0.52 2.00; O 128: 2.17 -2.38 -2.01; O 102: 1.23 2.84 2.22; Ga 32: 1.21 3.64 0.47; O 108: 0.54 -2.29 3.08; Ga 41: 1.54 -1.31 -3.42", "about_this_form": ["In r²SCAN this form's highest filled level lies over the conduction edge or within 0.3 eV of it, so in a larger cell the band may take its electrons."], "O": "atom 156", "is": "the most changed O within 4 Å", "neighbours_(and_how_many_O_each_metal_has)": "Ga at 1.88 Å (4 O), Ga at 1.91 Å (4 O), Zn at 2.06 Å (4 O), Zn at 2.40 Å (4 O)", "from_the_defect_Å": 2.29, "in_the_perfect_film": "Ga at 1.82 Å (4 O), Ga at 1.89 Å (4 O), Zn at 1.97 Å (4 O)", "moved_from_there_Å": 0.68, "initial-state_shift_in_r²SCAN_eV": 1.4, "of_which_the_change_from_the_perfect_film_eV": 0.87, "absorption_in_the_perfect_film": {"cross-section_in_Mb_at_every_0.5_eV_from_528_eV": {"r²SCAN, whole hole": "0.00 0.00 0.00 0.00 0.00 0.00 0.01 0.04 0.10 0.19 0.34 0.59 0.86 1.28 1.68 1.56 1.14 0.82 0.67 0.63 0.61 0.57 0.51 0.49 0.51 0.52 0.49 0.45 0.40 0.36 0.33 0.31 0.29 0.31 0.34 0.34 0.36 0.40 0.42 0.40 0.38", "r²SCAN, half a hole": "0.00 0.00 0.00 0.00 0.00 0.00 0.02 0.05 0.11 0.19 0.30 0.40 0.53 0.86 1.33 1.59 1.53 1.26 1.06 0.99 0.90 0.75 0.67 0.65 0.66 0.67 0.65 0.60 0.53 0.45 0.40 0.36 0.37 0.40 0.38 0.38 0.42 0.46 0.46 0.43 0.42", "LAK, whole hole": "0.00 0.00 0.00 0.00 0.00 0.00 0.01 0.04 0.10 0.20 0.39 0.64 0.92 1.34 1.64 1.44 1.04 0.77 0.64 0.59 0.57 0.55 0.48 0.46 0.49 0.50 0.47 0.42 0.38 0.34 0.32 0.30 0.29 0.31 0.36 0.37 0.37 0.39 0.39 0.38 0.36"}, "peaks_in_eV_(and_Mb)": {"r²SCAN, whole hole": "535.1 (1.71)", "r²SCAN, half a hole": "535.6 (1.60)", "LAK, whole hole": "535.0 (1.64)"}, "edge_eV": {"r²SCAN, whole hole": 532.74, "r²SCAN, half a hole": 532.79, "LAK, whole hole": 532.65}, "mean_energy_eV": {"r²SCAN, whole hole": 538.57, "r²SCAN, half a hole": 538.96, "LAK, whole hole": 538.52}}, "absorption_with_the_defect": {"cross-section_in_Mb_at_every_0.5_eV_from_528_eV": {"r²SCAN, whole hole": "0.00 0.00 0.00 0.00 0.00 0.00 0.00 0.02 0.11 0.22 0.32 0.70 1.28 1.54 1.47 1.43 1.24 0.99 0.79 0.60 0.48 0.47 0.47 0.47 0.46 0.43 0.41 0.42 0.39 0.35 0.32 0.33 0.35 0.33 0.33 0.36 0.38 0.39 0.35 0.32 0.33", "r²SCAN, half a hole": "0.00 0.00 0.00 0.00 0.00 0.00 0.01 0.05 0.12 0.20 0.35 0.70 1.09 1.23 1.41 1.62 1.59 1.40 1.11 0.83 0.73 0.67 0.60 0.60 0.58 0.57 0.58 0.55 0.47 0.42 0.40 0.42 0.40 0.38 0.40 0.42 0.44 0.40 0.37 0.37 0.37", "LAK, whole hole": "0.00 0.00 0.00 0.00 0.00 0.00 0.00 0.03 0.14 0.23 0.37 0.82 1.35 1.45 1.38 1.36 1.17 0.89 0.70 0.56 0.47 0.46 0.46 0.45 0.43 0.41 0.40 0.41 0.38 0.33 0.31 0.33 0.35 0.33 0.34 0.37 0.38 0.38 0.33 0.31 0.33"}, "peaks_in_eV_(and_Mb)": {"r²SCAN, whole hole": "534.5 (1.54), 546.3 (0.39)", "r²SCAN, half a hole": "535.7 (1.64), 545.9 (0.44)", "LAK, whole hole": "534.3 (1.47), 546.2 (0.38)"}, "edge_eV": {"r²SCAN, whole hole": 532.68, "r²SCAN, half a hole": 532.74, "LAK, whole hole": 532.63}, "mean_energy_eV": {"r²SCAN, whole hole": 538.32, "r²SCAN, half a hole": 538.55, "LAK, whole hole": 538.28}}, "change_from_the_perfect_film_eV": {"edge": {"r²SCAN, whole hole": -0.06, "r²SCAN, half a hole": -0.05, "LAK, whole hole": -0.02}, "mean energy": {"r²SCAN, whole hole": -0.25, "r²SCAN, half a hole": -0.41, "LAK, whole hole": -0.24}}, "run_times": ["r²SCAN ground state, with core levels and field gradients, in VASP, 2 runs (167 to 168 atoms): 681 to 766 s each on 16 vCPUs (AMD EPYC, Intel Xeon).", "r²SCAN single point with a core hole, and its absorption at that density, in VASP, 2 runs (167 to 168 atoms): 2,217 to 2,453 s each on 16 vCPUs (AMD EPYC, Intel Xeon).", "r²SCAN single point with half a core hole, and its absorption at that density, in VASP, 2 runs (167 to 168 atoms): 1,858 to 2,365 s each on 16 vCPUs (Intel Xeon).", "LAK single point with a core hole, and its absorption at that density, in VASP, 2 runs (167 to 168 atoms): 3,062 to 3,140 s each on 16 vCPUs (AMD EPYC, Intel Xeon).", "LAK ground state, with core levels and field gradients, in VASP, 2 runs (167 to 168 atoms): 660 to 753 s each on 16 vCPUs (Intel Xeon)."]}